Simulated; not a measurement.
{"formula": "Ir3Sn7", "space_group": "Im-3m", "property": "Raman spectrum", "method": {"name": "harmonic modes at Γ, from force constants by perturbation theory in r²SCAN", "program": "The DFT code, with our own scripts for the modes and their symmetries", "known_error": "In our tests on 8 metals, half of 23 measured Raman lines were met within 2.1%, but three were 13 to 15% off."}, "notes": ["The lines' areas aren't calculated.", "The k-points can move a metal's low modes far: in our tests a denser mesh raised one by half in one metal, and made a large imaginary one real in another.", "The values leave out spin–orbit coupling.", "The remaining notes are on the crystal's structure and ground state.", "r²SCAN puts grey tin, the reference for Sn, about 0.1 eV per atom too far below white tin, the metal (against the real difference in Mehl et al., arXiv:2010.07168). So a metal's formation energy can be about 0.1 eV too high for each Sn atom, as our fit to measured intermetallics also finds, with a wide scatter. That changes its energy above the hull only where elemental Sn is a competing phase."], "caution": "Some of these results are doubtful; see the notes after them.", "structure": {"cell": {"a": 9.428}, "sites": [["Ir", "12e", 0.342, 0, 0], ["Sn", "12d", 0.25, 0, 0.5], ["Sn", "16f", 0.1648, 0.1648, 0.1648]], "relaxed_in": "r²SCAN", "starting_structure": "a measured one from the Crystallography Open Database"}, "values": {"lines_allowed_by_symmetry": 9, "strongest_line_cm-1": null, "strongest_line_percent_of_area": null, "strongest_line_efficiency_1e-9_per_cm_per_sr": null, "total_efficiency_1e-9_per_cm_per_sr": null, "lines": [{"frequency_cm-1": 114, "symmetry": "T2g", "kinetic_energy_and_motion": "Sn 89%"}, {"frequency_cm-1": 116, "symmetry": "Eg", "kinetic_energy_and_motion": "Ir 57%, Sn 43%"}, {"frequency_cm-1": 125, "symmetry": "T2g", "kinetic_energy_and_motion": "Ir 74%, Sn 26%"}, {"frequency_cm-1": 144, "symmetry": "T2g", "kinetic_energy_and_motion": "Sn 89%"}, {"frequency_cm-1": 156, "symmetry": "A1g", "kinetic_energy_and_motion": "Ir 100%"}, {"frequency_cm-1": 182, "symmetry": "Eg", "kinetic_energy_and_motion": "Sn 58%, Ir 42%"}, {"frequency_cm-1": 194, "symmetry": "Eg", "kinetic_energy_and_motion": "Sn 99%"}, {"frequency_cm-1": 199, "symmetry": "T2g", "kinetic_energy_and_motion": "Sn 96%"}, {"frequency_cm-1": 229, "symmetry": "A1g", "kinetic_energy_and_motion": "Sn 100%"}], "optical_modes_by_where_symmetry_allows_them": {"Raman": "2A1g + 3Eg + 4T2g", "infrared": "5T1u", "neither Raman nor infrared": "A2g + A2u + Eu + 3T1g + 3T2u"}}, "ground_state": {"method": "r²SCAN", "program": "dft", "energy_above_hull_meV_per_atom": 23, "magnetic_order": "none"}, "notes_on_the_results": {"notes": ["In r²SCAN the crystal has no gap, so any laser would be in resonance.", "A separate calculation of its harmonic spectrum, by frozen waves, found no imaginary mode at its own wavevectors.", "The remaining notes are on the crystal's structure and ground state.", "Spin–orbit coupling takes the ground state's density of states at the Fermi level from 0.09 to 0.18 per eV per atom."]}, "run_times": {"this_property": ["r²SCAN DFPT Γ-point phonons with their ground state (20 atoms, 6×6×6 k-mesh): 47 min on 16 vCPUs (Intel Xeon)."]}}